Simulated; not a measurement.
{"formula": "C6H5O3PSn", "space_group": "Cc", "property": "effective masses", "method": {"name": "r²SCAN+rVV10 without spin–orbit coupling or phonons, as the bare bands' conductivity masses, averaged over each edge's carriers at 300 K", "program": "The DFT code and BoltzTraP2 26.3.1", "known_error": "We have no test on bands as narrow as its holes', whose masses depend strongly on the functional, and whose real carriers often hop as small polarons, while in our tests the electrons' masses of 12 semiconductors were 8% off HSE06's."}, "notes": ["A carrier's mass is the harmonic mean over directions.", "The distance to the next band is the least at one k-point, among the states within 0.1 eV of the edge.", "Values are capped at 50 mₑ. A heavier mass is only rough, and the interpolation's noise can make it far too light.", "Coordinates of k are in the reciprocal axes of the conventional cell.", "The remaining notes are on the crystal's structure and ground state.", "The gap in r²SCAN+rVV10 is typically 20 to 30% too narrow, by our tests."], "caution": "The crystal's structure or ground state is in some doubt; see the notes after the results.", "structure": {"cell": {"a": 4.873, "b": 23.131, "c": 6.821, "beta": 107.19}, "sites": [["Sn", "4a", 0, 0.0594, 0], ["H", "4a", -0.1525, 0.2487, 0.6152], ["H", "4a", 0.1969, 0.4138, 0.8509], ["H", "4a", 0.163, 0.3329, 0.6089], ["H", "4a", 0.1314, 0.1757, 0.6238], ["H", "4a", 0.0923, 0.2568, 0.3762], ["C", "4a", -0.1275, 0.2833, 0.7262], ["C", "4a", 0.065, 0.3763, 0.8572], ["C", "4a", 0.0456, 0.3307, 0.721], ["C", "4a", 0.2475, 0.1745, 0.5107], ["C", "4a", 0.2268, 0.2196, 0.3731], ["C", "4a", 0.4119, 0.1257, 0.5011], ["P", "4a", 0.3857, 0.0628, 0.6486], ["O", "4a", 0.1711, 0.0235, 0.497], ["O", "4a", 0.1808, 0.4669, 0.2241], ["O", "4a", 0.2795, 0.084, 0.8256]], "relaxed_in": "r²SCAN+rVV10", "starting_structure": "a measured one from the Crystallography Open Database"}, "values": {"electron_mass_mₑ": 2.5, "electron_masses_by_direction_mₑ": {"at 6° from a": 1.8, "at 6° from the normal to the ab plane": 1.9, "along b": 7.8}, "electron_mass_within_layers_mₑ": 1.9, "electron_density_of_states_mass_mₑ": 4.2, "effective_density_of_conduction_states_at_300_K_per_cm3": 2.2e+20, "conduction_bottom_at": "near k = (0, 0, 0.44)", "distance_to_the_next_conduction_band_eV": 0.0, "hole_mass_mₑ": 7.5, "hole_masses_by_direction_mₑ": {"at 7° from c": 3.9, "at 7° from the normal to the bc plane": 7.0, "along b": "over 50"}, "hole_mass_within_layers_mₑ": 5.0, "hole_density_of_states_mass_mₑ": 10, "effective_density_of_valence_states_at_300_K_per_cm3": 7.9e+20, "valence_top_at": "near k = (0.07, 0.22, 0.33)", "distance_to_the_next_valence_band_eV": 0.0}, "ground_state": {"method": "r²SCAN+rVV10", "program": "dft", "energy_above_hull_meV_per_atom": 118, "magnetic_order": "none"}, "notes_on_the_results": {"notes": ["Holes, whose edge lies at a point near k = (0.07, 0.22, 0.33): 3.94 mₑ at 7° from c, 7.00 at 7° from the normal to the bc plane and 180 along b, with a harmonic mean of 7.45. Within the layers the mass runs from 3.94 mₑ at 7° from c to 7.00 at 7° from the normal to the bc plane, with a harmonic mean of 5.04. Their density-of-states mass, with all bands and valleys, is 9.96 mₑ. At the edge's own wavevector, the next band lies 0.21 eV lower. Among the states within 0.1 eV of the edge, that vertical distance falls to zero.", "The remaining notes are on the crystal's structure and ground state.", "The crystal's relaxation moved far from the starting structure.", "Its volume ends 7% smaller and its cell's b ends 6% shorter than in the measured structure from which it began. The calculation leaves out thermal and zero-point expansion."]}, "run_times": {"this_property": ["r²SCAN+rVV10 single point with band energies, 7 runs (32 atoms, 30 k-points): from 10 s (bands at 2 k-points) to 82 s (bands at 320 k-points) on 16 vCPUs (AMD EPYC), summing to 4.8 min.", "BoltzTraP2, band interpolation and Boltzmann transport (32 atoms, 4 bands, 633 irreducible k-points): 33 s on 4 vCPUs (AMD EPYC).", "Together these used 79 vCPU-minutes."]}}